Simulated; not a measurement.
{"formula": "ScPtCuAu", "space_group": "I-4m2", "property": "electric field gradients and quadrupole couplings", "method": {"name": "r²SCAN", "program": "dft", "known_error": "These runs use's own PAW data, which differ from the ground state's."}, "notes": ["The gradients are for atoms at rest. Vzz is the tensor's principal value of largest size. A coupling is the size of eQVzz/h, for the isotope's tabulated quadrupole moment Q (Stone, IAEA, INDC(NDS)-0833, 2021).", "Spin–orbit coupling is left out, which can move the gradients at and beside Pt and Au. In our tests it moved some heavy elements' by next to nothing, and Bi's in Bi₂Se₃ by over half.", "We haven't compared a gradient at Pt with measurement, so the known error doesn't cover it."], "caution": "Some of these results are doubtful; see the notes after them.", "values": {"sites": {"Sc": {"Vzz_1e21_V_per_m2": -1.52, "asymmetry": 0.0, "isotope": "45Sc", "quadrupole_coupling_size_MHz": 8.06, "highest_NQR_line_MHz": 1.73}, "Pt": {"Vzz_1e21_V_per_m2": 2.69, "asymmetry": 0.0}, "Cu": {"Vzz_1e21_V_per_m2": -4.12, "asymmetry": 0.0, "isotope": "63Cu", "quadrupole_coupling_size_MHz": 21.9, "highest_NQR_line_MHz": 11.0}, "Au": {"Vzz_1e21_V_per_m2": 11.4, "asymmetry": 0.0, "Vzz_axis": "along c", "isotope": "197Au", "quadrupole_coupling_size_MHz": 151, "highest_NQR_line_MHz": 75.4}}}, "structure": {"cell": {"a": 3.986, "c": 7.934}, "sites": [["Sc", "2a", 0, 0, 0], ["Pt", "2c", 0, 0.5, 0.25], ["Cu", "2b", 0, 0, 0.5], ["Au", "2d", 0, 0.5, 0.75]], "relaxed_in": "r²SCAN", "starting_structure": "a calculated one from the Alexandria database"}, "ground_state": {"method": "r²SCAN", "program": "dft", "energy_above_hull_meV_per_atom": 87, "magnetic_order": "none"}, "notes_on_the_results": {"notes": ["By Löwdin's projections in the DFT code, Au's d orbitals hold 9.59 electrons, and dxy + dx²−y² − (dxz + dyz)/2 − dz² is −0.02, with z along the axis of Vzz. These counts move charge from anions to cations, so they compare only between sites with like neighbours, and to about 0.03 electron. A positive imbalance makes Vzz more positive, but uneven p orbitals, which aren't counted, often outweigh it.", "The gradient at Pt is what is left of large parts that cancel.", "The gradient at Au is less sure than the known error says. Those of linear gold(I) were 11 to 38% too small, and those of square-planar gold(III) up to 1.9 mm/s off, most of all where the measured one is near zero.", "At Sc, Pt and Cu, a coarser mesh of k-points may change the gradient by up to a quarter, or by 0.04 × 10²¹ V/m² where it is small."]}, "run_times": {"this_property": ["r²SCAN single point with electric field gradients (4 atoms, 16,000 k-points): 4.1 min on 4 vCPUs (Intel Xeon).", "r²SCAN single point with electric field gradients on a coarser k-mesh as a check (4 atoms, 6,615 k-points): 80 s on 4 vCPUs (Intel Xeon).", "r²SCAN single point (4 atoms, 3,456 k-points): 31 s on 4 vCPUs (Intel Xeon).", "Together these used 24 vCPU-minutes."]}}